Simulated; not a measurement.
{"formula": "MgCdTeSe", "space_group": "Cc", "property": "piezoelectric response", "method": {"name": "r²SCAN+rVV10, from the Berry phases and stresses of strained cells, the Born charges and the vibrations at Γ, at 0 K, with the response to a field in r²SCAN", "program": "dft", "known_error": "In our tests of r²SCAN on three crystals like wurtzite, d₃₃ was 2 to 20% from the measured one, and a soft crystal's coefficients, or those whose electrons' and atoms' parts largely cancel, can be much further off."}, "notes": ["The coefficients are the independent ones of one domain, in Voigt's notation, with x along a and y in the plane of a and b. e is for a held strain, and d for a free crystal. Both change sign in the inverted crystal.", "The values leave out spin–orbit coupling.", "The remaining notes are on the crystal's structure and ground state.", "The gap in r²SCAN+rVV10 is typically 20 to 30% too narrow, by our tests.", "With spin–orbit coupling a gap in r²SCAN+rVV10 is usually too narrow, so it needn't be nearer the real one than the gap without."], "caution": "Some of these results are doubtful; see the notes after them.", "values": {"largest_longitudinal_e_C_per_m2": 0.21, "largest_longitudinal_d_pC_per_N": 5.2, "largest_shear_d_pC_per_N": 9.0, "size_of_hydrostatic_d_pC_per_N": 0.4, "largest_longitudinal_g_mV_m_per_N": 67.2, "largest_thickness_coupling_k2_percent": 0.8, "largest_shear_thickness_coupling_k2_percent": 2.1, "largest_clamped_film_e31f_C_per_m2": 0.22, "largest_harvesting_figure_GPa": 0.63, "e_C_per_m2": {"e11": 0.01, "e12": -0.05, "e13": -0.03, "e15": 0.18, "e24": -0.19, "e26": 0.01, "e31": 0.16, "e32": -0.16, "e33": 0.0, "e35": 0.01}, "d_pC_per_N": {"d11": 0.9, "d12": -0.6, "d13": -0.7, "d15": 8.5, "d24": -8.8, "d26": 1.6, "d31": 3.8, "d32": -4.0, "d33": 0.2, "d35": 0.3}, "elastic_constants_GPa": {"C11": 69.2, "C12": 27.9, "C13": 40.5, "C22": 69.0, "C23": 40.5, "C33": 57.4, "C44": 21.0, "C55": 21.2, "C66": 8.2, "C15": -0.4, "C25": -0.2, "C35": -0.5, "C46": 0.0}}, "structure": {"cell": {"a": 8.828, "b": 8.826, "c": 7.632, "beta": 125.17}, "sites": [["Mg", "4a", 0, 0.1096, 0], ["Cd", "4a", 0.0245, 0.3659, 0.4991], ["Te", "4a", 0.3841, 0.1302, 0.2493], ["Se", "4a", 0.3933, 0.3793, 0.7497]], "relaxed_in": "r²SCAN+rVV10", "starting_structure": "a calculated one from the Open Quantum Materials Database"}, "ground_state": {"method": "r²SCAN+rVV10", "program": "dft", "energy_above_hull_meV_per_atom": 74, "magnetic_order": "none"}, "notes_on_the_results": {"notes": ["The longitudinal e is largest in size along (x, y, z) = (0.00, 0.82, 0.58), at −0.21 C/m². Of that, +0.60 comes from the electrons with the atoms held, and −0.81 from the atoms' shifts.", "A plate's most nearly longitudinal thickness vibration has a coupling k² of up to 0.8%, with the plate's normal along (x, y, z) = (0.03, 0.82, 0.57). Along it, the static permittivity with the cell held is 8.5, and the stiffness against stretching is 74 GPa. A shear thickness vibration's k² is up to 2.1%, with the normal along b. Its motion is along (x, y, z) = (−0.01, 0.00, 1.00), with an e of 0.19 C/m² in size and a stiffness at zero field of 21.0 GPa. The static permittivity along that normal is 8.4.", "In a film that its substrate holds in the plane, the transverse coefficient e₃₁,f, which is the charge on its faces for a stretch in the plane, is up to 0.22 C/m² in size, with the film's normal along (x, y, z) = (0.83, 0.00, 0.56). With that normal, e₃₁,f is −0.22 C/m² for any stretch in the plane. Of the −0.22, +0.55 comes from the electrons with the atoms held, and −0.77 from the atoms' shifts. The harvesting figure e₃₁,f²/ε is up to 0.63 GPa, with the normal along (x, y, z) = (0.83, 0.00, 0.56), where the film's relative permittivity is 8.5.", "In size, the largest longitudinal d is 5.2 pC/N, along (x, y, z) = (0.84, 0.00, 0.54). The largest voltage coefficient g of a plate with electrodes on its faces, which is d over the free crystal's permittivity, both along its normal, is 67.2 mV m/N, along (x, y, z) = (0.84, 0.00, 0.54). The largest shear coefficient of any cut is 9.0 pC/N in size, with the field along b, and the shear in a plane that contains the field. The hydrostatic coefficient, which is the polarisation that an equal pressure on all sides gives, is 0.4 pC/N in size.", "The electrons' and the atoms' parts largely cancel, so e and the figures that follow from it are rough."]}, "run_times": {"this_property": ["r²SCAN+rVV10 finite-difference Γ-point phonons with their ground state (8 atoms, 75 k-points): 1.8 min on 16 vCPUs (AMD EPYC).", "r²SCAN DFPT permittivity and Born charges with their ground state (8 atoms, 75 k-points, 320-point k-mesh for the density and further k-points of its own for the field's response): 1.7 min on 16 vCPUs (AMD EPYC).", "r²SCAN+rVV10 single point with Berry-phase polarisation, 5 runs (8 atoms, 180 k-points): 33 to 57 s each on 4 vCPUs, summing to 4.0 min.", "r²SCAN+rVV10 single point with Berry-phase polarisation, 4 runs (8 atoms, 180 k-points): 15 to 21 s each on 16 vCPUs (AMD EPYC), summing to 70 s.", "Together these used 91 vCPU-minutes."]}}